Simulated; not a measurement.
{"formula": "AuSc2NpO8", "space_group": "C2/m", "property": "orbital make-up of the electronic states", "method": {"name": "r²SCAN, with Löwdin's projections of the states", "program": "our DFT code", "known_error": "In our tests on 61 crystals, our DFT code and VASP agreed within 0.05 eV on a centre and 1 point on a share nine times in ten, but another choice of orbitals often changes a share by 10 to 60% of itself, and typically moves a centre by 0.1 eV, or by 0.3 for an early metal's d and 0.7 for a metal's p."}, "notes": ["Our DFT code projects the states on free atoms' orbitals, made orthogonal by Löwdin's method, and our own script averages over energy, so counts and shares are approximate.", "A shell's centre is the mean energy of the middle 80% of its filled states, over all its element's atoms, and its marks are the means around their 10% and 90% points. Its count includes its share of the bonds, so a formally empty shell has one too.", "What a shell has below the lowest energy that is counted, as in the 2s bands of N, O and F, is left out, so its count can be short.", "Energies are from the valence-band top, and states are counted down to −12 eV. A shell may have gaps between its marks, so its centre is a mean and needn't be a level. Weight in a distant band can pull a mark far out, and the centre too.", "In reality the 5f states of Np are much changed by spin–orbit coupling and by correlation, which are left out, so their figures are only a rough guide.", "The shares of the highest filled and the lowest empty state are means over any states that are degenerate with them. Those within 0.3 eV can differ, since a flatter band nearby can outweigh that state.", "The rest of the states lies in shells that aren't named, such as most elements' outer s, or in no orbital, as between the atoms. Most metals' empty p shells aren't projected on, so their neighbours' counts and shares take in part of that weight.", "The d shells of Sc and Np are wide enough to take in part of the neighbours' states, so their weight in the filled states can be too high.", "These states are calculated without spin–orbit coupling, which would split Au 5d.", "The remaining notes are on the crystal's structure and ground state.", "Where empty 5f levels set the gap, that in r²SCAN can be far narrower than a hybrid functional's, and we haven't tested it against measurement."], "structure": {"cell": {"a": 7.111, "b": 6.607, "c": 6.665, "beta": 97.06}, "sites": [["Au", "2a", 0, 0, 0], ["Sc", "4i", 0.4718, 0, 0.2336], ["Np", "2c", 0, 0, 0.5], ["O", "4g", 0, 0.3035, 0], ["O", "4h", 0, 0.3005, 0.5], ["O", "4i", 0.1833, 0, 0.2499], ["O", "4i", 0.2203, 0, 0.6802]], "relaxed_in": "r²SCAN", "starting_structure": "a calculated one from the Alexandria database"}, "values": {"filled_shells": {"Au 5d": {"electrons_per_atom": 8.7, "centre_eV": -3.6, "lower_mark_eV": -5.8, "upper_mark_eV": -0.7}, "Sc 3d": {"electrons_per_atom": 1.1, "centre_eV": -2.9, "lower_mark_eV": -5.1, "upper_mark_eV": -0.9}, "Np 6d": {"electrons_per_atom": 1.7, "centre_eV": -4.22, "lower_mark_eV": -5.4, "upper_mark_eV": -2.4}, "Np 5f": {"electrons_per_atom": 3.5, "centre_eV": -2.69, "lower_mark_eV": -4.0, "upper_mark_eV": -1.1}, "O 2p": {"electrons_per_atom": 4.7, "centre_eV": -2.76, "lower_mark_eV": -5.0, "upper_mark_eV": -0.8}}, "shares_within_0.3_eV_of_the_valence_band_top_percent": {"O 2p": 71, "Au 5d": 22, "Sc 3d": 4, "Np 5f": 2, "the rest": 2}, "shares_within_0.3_eV_of_the_conduction_band_bottom_percent": {"Np 5f": 99, "O 2p": 1}, "shares_of_the_highest_filled_state_percent": {"O 2p": 74, "Au 5d": 23, "Sc 3d": 1, "Np 6d": 1, "the rest": 1}, "shares_of_the_lowest_empty_state_percent": {"Np 5f": 99}}, "ground_state": {"method": "r²SCAN", "program": "our DFT code", "energy_above_hull_meV_per_atom": 71, "magnetic_order": "none"}, "run_times": {"this_property": ["Our DFT code, r²SCAN single point with density of states (12 atoms, 180 k-points, 1,296-point k-mesh for the density of states): 34 s on 16 vCPUs (Intel Xeon)."]}}